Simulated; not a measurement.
{"formula": "Ag4Cl3F", "space_group": "Pmmn", "property": "spin–orbit splittings at the band edges", "method": {"name": "r²SCAN with spin–orbit coupling", "program": "dft", "known_error": "In our tests on 11 semiconductors with no atom heavier than tellurium, r²SCAN's split-off energies were typically 5% under the measured ones (in Carrier and Wei, arXiv:cond-mat/0403409), while its gaps are usually too narrow, and its spin splittings have had only one test against measurement (Sakano et al., arXiv:1205.3005)."}, "notes": ["The bands, and so the gap, were made self-consistent with spin–orbit coupling, with no atom moved.", "The crystal has an inversion, which with time reversal keeps every level twofold, so no band's spins are split.", "Coordinates of k are in the reciprocal axes of the conventional cell.", "The remaining notes are on the crystal's structure and ground state.", "r²SCAN puts Cu's and Ag's filled d levels too high, so such a compound's gap is typically 1 to 2 eV too narrow, and can close."], "caution": "The crystal's structure or ground state is in some doubt; see the notes after the results.", "structure": {"origin_choice": 2, "cell": {"a": 5.435, "b": 8.235, "c": 7.533}, "sites": [["Ag", "2a", 0.25, 0.25, 0.3282], ["Ag", "2b", 0.25, 0.75, 0.041], ["Ag", "4e", 0.25, 0.4626, 0.6784], ["Cl", "2a", 0.25, 0.25, 0.937], ["Cl", "4e", 0.25, 0.5455, 0.3309], ["F", "2b", 0.25, 0.75, 0.7401]], "relaxed_in": "r²SCAN", "starting_structure": "a calculated one from the Alexandria database"}, "values": {"r²SCAN_gap_without_the_coupling_eV": 1.26, "r²SCAN_gap_with_the_coupling_eV": 1.24, "valence_top_at": "near k = (0.48, 0.21, 0)", "conduction_bottom_at": "Γ", "valence_spin_splitting_meV": 0, "valence_spin_splitting_coefficient_α_eV_Å": 0, "conduction_spin_splitting_meV": 0, "conduction_spin_splitting_coefficient_α_eV_Å": 0}, "ground_state": {"method": "r²SCAN", "program": "dft", "energy_above_hull_meV_per_atom": 44, "magnetic_order": "none"}, "notes_on_the_results": {"notes": ["Without the coupling, neither edge is a threefold level that lies clear of the other bands, so no split-off energy is given.", "The remaining notes are on the crystal's structure and ground state.", "The crystal's relaxation moved far from the starting structure."]}, "run_times": {"this_property": ["r²SCAN+SOC single point with band energies (16 atoms, 24 k-points, with a search for the band edges over many further k-points): 32 s on 16 vCPUs (Intel Xeon)."]}}